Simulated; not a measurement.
{"material": "amorphous P₀.₆Al₀.₄O₂.₁ on GaN", "family": "amorphous insulators on GaN and silicon carbide", "design": {"channel": "GaN", "host": "P", "guest": "Al", "share": 0.4, "nitrogen": 0}, "what": "one cell of amorphous P₀.₆Al₀.₄O₂.₁", "formula": "Al15O80P23", "method": "Quenched from the melt with the learned potential PET-MAD, which also gave the vibrations, and relaxed with its cell in r²SCAN (our DFT code). The gap with vibrations is from one snapshot, so its difference from the gap at rest is noisy. A gap is at Γ. It passes over one filled level for every 20 anions, and up to as many empty ones that are spread over fewer than ten atoms. The optical permittivity is from r²SCAN in VASP.", "check_against_measurements": {"summary": "Barriers for holes were compared with 18 photoemission values from three groups, mostly of simple oxides on GaN. A change of insulator within one group's values was 0.63 eV off, against 1.03 eV for predicting no change, but among the metal oxides alone it was hardly better than predicting no change. Barriers for electrons failed the same check (1.6 eV off, no better than no change), and oxynitrides, the interface's own dipole and the other properties are unchecked.", "properties": {"barrier for holes": {"bar": "missed, with an error in a change of 0.63 eV, where 0.5 was allowed and predicting no change gives 1.03", "least_change_taken_as_resolved": "0.65 eV"}}, "failed": {"barrier for electrons": "an error in a change of 1.63 eV, against a bar of 0.50 and 1.60 for predicting no change"}}, "known_limit": "Against 12 measured cases on GaN and SiC, ten of this method's conduction edges were within about 0.8 eV, as often high as low. MgO's was about 3 eV too low, and that of an oxide of Al and Ti 1.5 eV too high. So a change in the barrier for electrons between insulators was no better than predicting none.", "caveats": ["By our own rule, a cell is partly crystallised if its cations' strongest Bragg peak is over half a perfect crystal's. Glassy ones have 0.15 to 0.4 of it, and some lie between.", "The hybrid's gaps of these glasses can miss those of real films by about 2 eV either way. Silica's is 9.9 eV against a measured 8.9 (Afanas'ev and Stesmans, 2000), and MgO's barriers on GaN are 2.3 eV for holes and 0.1 for electrons, against a measured 1.2 and 2.8 (Supardan and colleagues, 2019)."], "quench_ps": 14.1, "partly_crystallised": false, "density_g_cm3": 2.157, "optical_permittivity_zz": 2.107, "gap_ev": {"r2scan": 5.183, "hse06": 6.312, "dielectric_dependent_pbe0": 9.467, "dielectric_dependent_pbe0_with_vibrations": 8.721}, "cations": {"Al": {"anions_around": 4.133, "median_bond_angstrom": 1.763}, "P": {"anions_around": 4.0, "median_bond_angstrom": 1.527}}, "largest_force_left_ev_angstrom": 0.873, "structure_from_learned_potential": {"lattice_angstrom": [[12.26, 0.0, 0.0], [0.0, 12.26, 0.0], [0.0, 0.0, 12.26]], "sites_fractional": [["O", 0.381, 0.3065, 0.0022], ["P", 0.7612, 0.342, 0.3157], ["O", 0.077, 0.0972, 0.9089], ["O", 0.8779, 0.3934, 0.0097], ["O", 0.3122, 0.3551, 0.7237], ["O", 0.1982, 0.4137, 0.1875], ["Al", 0.9598, 0.4095, 0.8875], ["Al", 0.1643, 0.8058, 0.0322], ["O", 0.0391, 0.0865, 0.1103], ["O", 0.6069, 0.4878, 0.5307], ["O", 0.0838, 0.6898, 0.04], ["P", 0.8757, 0.4372, 0.1247], ["P", 0.2948, 0.7679, 0.8127], ["O", 0.0694, 0.9148, 0.0064], ["P", 0.0098, 0.6517, 0.946], ["Al", 0.5025, 0.3123, 0.2808], ["Al", 0.22, 0.2533, 0.6658], ["Al", 0.5842, 0.9963, 0.8902], ["Al", 0.7643, 0.2055, 0.507], ["O", 0.9206, 0.4384, 0.7529], ["O", 0.3279, 0.6493, 0.8278], ["O", 0.6487, 0.2882, 0.5298], ["P", 0.4169, 0.6927, 0.1804], ["O", 0.203, 0.7727, 0.7184], ["Al", 0.0475, 0.7375, 0.7008], ["O", 0.0253, 0.5297, 0.9296], ["O", 0.6692, 0.6983, 0.0472], ["P", 0.7638, 0.8605, 0.2459], ["P", 0.5715, 0.7529, 0.994], ["O", 0.0495, 0.2684, 0.1826], ["O", 0.3852, 0.7842, 0.2624], ["O", 0.9014, 0.0185, 0.9688], ["O", 0.5903, 0.8702, 0.9669], ["O", 0.9958, 0.4605, 0.1682], ["P", 0.2851, 0.8725, 0.2558], ["Al", 0.087, 0.3453, 0.4853], ["O", 0.3151, 0.7566, 0.5371], ["O", 0.4685, 0.4802, 0.7693], ["O", 0.224, 0.2103, 0.8308], ["O", 0.0648, 0.2288, 0.6884], ["P", 0.6022, 0.6972, 0.3244], ["P", 0.3055, 0.0309, 0.5606], ["O", 0.576, 0.9608, 0.7566], ["O", 0.0627, 0.3894, 0.348], ["O", 0.2442, 0.8116, 0.9163], ["O", 0.0145, 0.4368, 0.5696], ["O", 0.8635, 0.2169, 0.6172], ["O", 0.7468, 0.9554, 0.1764], ["O", 0.4282, 0.1964, 0.2802], ["Al", 0.7291, 0.5482, 0.4823], ["O", 0.4749, 0.3534, 0.6096], ["O", 0.5716, 0.3306, 0.0046], ["O", 0.3313, 0.6188, 0.1471], ["O", 0.8162, 0.2514, 0.3787], ["O", 0.4995, 0.0932, 0.9426], ["O", 0.5374, 0.7232, 0.431], ["O", 0.699, 0.6793, 0.5518], ["O", 0.9818, 0.6144, 0.6659], ["P", 0.1385, 0.2146, 0.9136], ["P", 0.8287, 0.084, 0.8727], ["O", 0.5337, 0.6845, 0.8979], ["O", 0.9903, 0.0535, 0.6203], ["O", 0.2095, 0.3164, 0.5396], ["O", 0.2353, 0.8482, 0.1427], ["O", 0.8274, 0.5106, 0.5834], ["Al", 0.803, 0.6767, 0.0882], ["O", 0.3507, 0.9781, 0.2436], ["O", 0.4677, 0.4002, 0.1715], ["O", 0.5252, 0.7619, 0.6336], ["O", 0.7341, 0.075, 0.4875], ["O", 0.2102, 0.8632, 0.3479], ["O", 0.6385, 0.8031, 0.2665], ["O", 0.4512, 0.5018, 0.9959], ["O", 0.0994, 0.7682, 0.5614], ["O", 0.1864, 0.2052, 0.0367], ["P", 0.4668, 0.3881, 0.0475], ["P", 0.2158, 0.807, 0.5765], ["P", 0.922, 0.9586, 0.6725], ["P", 0.0896, 0.3911, 0.2279], ["O", 0.3813, 0.8454, 0.7755], ["O", 0.8524, 0.01, 0.7676], ["Al", 0.3327, 0.1033, 0.3073], ["P", 0.936, 0.5005, 0.6422], ["O", 0.8057, 0.8763, 0.3623], ["Al", 0.7588, 0.9425, 0.481], ["O", 0.0195, 0.213, 0.4902], ["Al", 0.4437, 0.5742, 0.8735], ["O", 0.2741, 0.1192, 0.6407], ["O", 0.0586, 0.3065, 0.9147], ["O", 0.6393, 0.8741, 0.5162], ["Al", 0.4877, 0.2288, 0.9318], ["O", 0.5178, 0.6395, 0.247], ["O", 0.8684, 0.1957, 0.8624], ["P", 0.022, 0.0247, 0.9978], ["O", 0.0413, 0.7145, 0.8449], ["O", 0.2135, 0.9369, 0.5797], ["O", 0.8294, 0.7652, 0.1952], ["O", 0.8494, 0.9077, 0.5891], ["O", 0.6489, 0.3128, 0.275], ["O", 0.4937, 0.3678, 0.4136], ["O", 0.7739, 0.447, 0.3778], ["P", 0.9833, 0.1853, 0.6054], ["O", 0.7168, 0.0569, 0.9088], ["O", 0.476, 0.7539, 0.0828], ["O", 0.8131, 0.5415, 0.1377], ["P", 0.6052, 0.7579, 0.5409], ["O", 0.8908, 0.6779, 0.9767], ["P", 0.5602, 0.3744, 0.5172], ["Al", 0.4822, 0.8936, 0.6834], ["O", 0.2985, 0.0718, 0.4441], ["O", 0.4138, 0.9775, 0.5865], ["O", 0.9964, 0.8755, 0.7223], ["P", 0.1268, 0.1764, 0.1461], ["O", 0.4889, 0.2764, 0.7948], ["O", 0.2021, 0.1403, 0.2322], ["O", 0.8308, 0.3482, 0.2024], ["O", 0.6947, 0.6232, 0.3501], ["P", 0.4341, 0.3669, 0.7307]]}, "structure_after_r2scan": {"lattice_angstrom": [[13.021, 0.035, -0.19], [0.035, 12.136, 0.185], [-0.19, 0.185, 11.683]], "sites_fractional": [["O", 0.4108, 0.2852, 0.9929], ["P", 0.7476, 0.3258, 0.2979], ["O", 0.0396, 0.1368, 0.9168], ["O", 0.8907, 0.3865, 0.9979], ["O", 0.3393, 0.3351, 0.7294], ["O", 0.1725, 0.43, 0.1878], ["Al", 0.963, 0.4353, 0.8773], ["Al", 0.1669, 0.8183, 0.0233], ["O", 0.0688, 0.0807, 0.123], ["O", 0.6526, 0.4066, 0.5579], ["O", 0.0703, 0.7226, 0.0435], ["P", 0.8726, 0.4276, 0.1164], ["P", 0.2992, 0.7655, 0.8067], ["O", 0.0999, 0.9434, 0.9723], ["P", 0.0038, 0.6738, 0.9459], ["Al", 0.5089, 0.3275, 0.2668], ["Al", 0.2462, 0.2431, 0.6777], ["Al", 0.6035, 0.9796, 0.9061], ["Al", 0.718, 0.1546, 0.4792], ["O", 0.9179, 0.5014, 0.7515], ["O", 0.3398, 0.6492, 0.7969], ["O", 0.5978, 0.2235, 0.4884], ["P", 0.4225, 0.6907, 0.1867], ["O", 0.2059, 0.7839, 0.7153], ["Al", 0.0512, 0.7683, 0.6862], ["O", 0.0205, 0.5494, 0.9459], ["O", 0.6707, 0.6873, 0.0371], ["P", 0.7712, 0.8421, 0.2539], ["P", 0.5691, 0.7319, 0.9879], ["O", 0.0511, 0.2671, 0.1892], ["O", 0.4128, 0.8127, 0.2238], ["O", 0.9185, 0.0066, 0.0072], ["O", 0.5646, 0.8551, 0.9806], ["O", 0.9769, 0.4545, 0.1827], ["P", 0.3086, 0.8884, 0.2386], ["Al", 0.0597, 0.3627, 0.5169], ["O", 0.3156, 0.751, 0.5422], ["O", 0.4789, 0.4767, 0.738], ["O", 0.1931, 0.2042, 0.8161], ["O", 0.9238, 0.2771, 0.7423], ["P", 0.6066, 0.6991, 0.3357], ["P", 0.3233, 0.0312, 0.5561], ["O", 0.5728, 0.9588, 0.7661], ["O", 0.0626, 0.3855, 0.3645], ["O", 0.2508, 0.7797, 0.9206], ["O", 0.0279, 0.4874, 0.5799], ["O", 0.7973, 0.1825, 0.6021], ["O", 0.7655, 0.9476, 0.1917], ["O", 0.436, 0.2146, 0.2805], ["Al", 0.721, 0.5171, 0.4882], ["O", 0.4709, 0.3365, 0.5872], ["O", 0.5781, 0.3594, 0.9936], ["O", 0.3307, 0.6243, 0.1848], ["O", 0.7796, 0.2196, 0.3607], ["O", 0.5645, 0.1007, 0.9592], ["O", 0.5602, 0.7517, 0.4429], ["O", 0.6449, 0.6108, 0.5842], ["O", 0.9629, 0.6707, 0.6353], ["P", 0.1213, 0.2342, 0.9054], ["P", 0.8234, 0.0443, 0.9088], ["O", 0.5423, 0.6729, 0.8778], ["O", 0.9751, 0.1031, 0.6428], ["O", 0.1638, 0.3001, 0.5801], ["O", 0.2418, 0.8655, 0.1317], ["O", 0.8413, 0.5352, 0.5541], ["Al", 0.8008, 0.6727, 0.0749], ["O", 0.3573, 0.0015, 0.2195], ["O", 0.463, 0.4158, 0.1556], ["O", 0.5219, 0.7595, 0.6465], ["O", 0.6956, 0.0207, 0.4606], ["O", 0.2576, 0.8674, 0.3465], ["O", 0.6484, 0.7918, 0.258], ["O", 0.4259, 0.4936, 0.9624], ["O", 0.1124, 0.787, 0.5447], ["O", 0.1772, 0.2237, 0.0298], ["P", 0.4677, 0.3914, 0.0288], ["P", 0.2243, 0.8121, 0.5704], ["P", 0.9366, 0.9876, 0.6825], ["P", 0.0774, 0.3948, 0.238], ["O", 0.3762, 0.8543, 0.7812], ["O", 0.8828, 0.0051, 0.7989], ["Al", 0.3455, 0.1203, 0.2969], ["P", 0.9369, 0.5485, 0.6296], ["O", 0.805, 0.8353, 0.3809], ["Al", 0.7634, 0.9077, 0.4995], ["O", 0.9513, 0.2769, 0.5271], ["Al", 0.4498, 0.5728, 0.8409], ["O", 0.3026, 0.1165, 0.6453], ["O", 0.0705, 0.3434, 0.8941], ["O", 0.7, 0.81, 0.5862], ["Al", 0.5301, 0.2316, 0.9327], ["O", 0.5145, 0.6446, 0.2706], ["O", 0.8071, 0.1621, 0.9138], ["P", 0.0317, 0.0353, 0.0027], ["O", 0.0369, 0.7296, 0.8349], ["O", 0.2326, 0.9437, 0.5708], ["O", 0.8263, 0.7469, 0.1964], ["O", 0.865, 0.9372, 0.5968], ["O", 0.6424, 0.3168, 0.2411], ["O", 0.5195, 0.3983, 0.3977], ["O", 0.7651, 0.4256, 0.3689], ["P", 0.9062, 0.2214, 0.6327], ["O", 0.7418, 0.9604, 0.928], ["O", 0.4781, 0.6948, 0.0681], ["O", 0.8101, 0.5317, 0.1166], ["P", 0.611, 0.7296, 0.5733], ["O", 0.8897, 0.698, 0.9683], ["P", 0.5654, 0.3418, 0.5056], ["Al", 0.482, 0.8912, 0.6935], ["O", 0.3138, 0.0839, 0.4379], ["O", 0.4241, 0.9718, 0.5794], ["O", 0.0277, 0.9129, 0.7083], ["P", 0.1346, 0.1878, 0.1502], ["O", 0.5202, 0.274, 0.7847], ["O", 0.2184, 0.1662, 0.2346], ["O", 0.8235, 0.3337, 0.1892], ["O", 0.6837, 0.6115, 0.3684], ["P", 0.4532, 0.3564, 0.7177]]}, "run_times": ["r²SCAN and HSE06 on the channel's crystal in our DFT code (4 atoms): 11 s on 16 vCPUs (Intel Xeon).", "melt, quench and vibrations of the glass with PET-MAD, 6 runs (118 atoms): 1,364 to 1,932 s each on 4 vCPUs (AMD EPYC, Intel Xeon).", "r²SCAN relaxation of the glass in our DFT code, 6 runs (118 atoms): 126 to 935 s each on 16 vCPUs (AMD EPYC, Intel Xeon).", "levels of the glass in our DFT code, once with HSE06 and twice with dielectric-dependent PBE0, 6 runs (118 atoms): 244 to 458 s each on 16 vCPUs (AMD EPYC, Intel Xeon).", "melt and quench of the insulator on the channel with PET-MAD, 10 runs (301 atoms): 722 to 1,872 s each on 16 vCPUs (AMD EPYC, Intel Xeon).", "r²SCAN relaxation of the stack in our DFT code, 10 runs (391 atoms): 508 to 863 s each on 16 vCPUs (AMD EPYC, Intel Xeon)."]}